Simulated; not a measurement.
{"formula": "Co2Fe0.75V0.25Al", "space_group": "Fm-3m", "property": "random alloy", "of": {"alloy": "Co2Fe1-xVxAl", "x": 0.25}, "method": {"name": "r²SCAN on a special quasirandom cell of 64 atoms, at 0 K and without the entropy of mixing", "program": "The DFT code, and icet 4.0 for the arrangement", "known_error": "We have no test on such alloys, and in our tests on eight alloys of two metals, the mixing energy missed the measured or fitted one by 17 meV per atom on average, and by 48 in Cu–Au."}, "notes": ["In our tests on metals, r²SCAN made strong magnets' moments 14% too large on average, and gave moments to many that have no magnetic order, which can also shift a mixing energy.", "The cell holds only 4 V atoms, so it is a rough stand-in for a random alloy.", "The distances are means over each shared site's 8 nearest atoms.", "r²SCAN puts the magnetic metals Cr, Fe and Co too low in energy beside many of their compounds, so one that has been made can seem unstable, most of all where that element is among its competing phases. In our tests, the formation energies of CoSb, Co₂P, Zr₂Co, HfCo₂, FeGe, FeSi and Cr₃Si lay about 0.1 to 0.2 eV per atom above measured ones, but those of Pt's alloys with Cr or Fe (CrPt₃, FePt, FePt₃ and Fe₃Pt) lay about as far below."], "values": {"mixing_energy_meV_per_atom": 6.4, "interaction_parameter_eV_per_shared_site": 0.137, "formation_energy_eV_per_atom": -0.398, "net_spin_moment_μB_per_atom": 1.06, "mean_sizes_of_spin_moments_in_atomic_spheres_μB": {"Co": 1.26, "Fe": 2.99, "V": 0.28, "Al": 0.07}, "density_g_per_cm3": 7.24, "volume_Å3_per_atom": 11.44, "volume_above_vegards_law_percent": 0.2, "mean_nearest_neighbour_distances_Å": {"Co–Fe": 2.46, "Co–V": 2.45}}, "structure": {"cell": {"a": 5.678}, "sites": [["Co", "8c", 0.25, 0.25, 0.25], [{"Fe": 0.75, "V": 0.25}, "4a", 0, 0, 0], ["Al", "4b", 0.5, 0.5, 0.5]], "relaxed_in": "r²SCAN", "starting_structure": "one between the relaxed Co2FeAl and Co2VAl, both begun in the structure of Co2FeAl, which is a calculated one from the Materials Project"}, "ground_state": {"method": "r²SCAN", "program": "dft", "energy_above_hull_meV_per_atom": 6}, "notes_on_the_results": {"notes": ["The mixing energy takes the end members on their usual meshes, and would be 5.6 meV per atom with them on the cell's own k-points. In our tests on small cells of metals, the k-points left errors of up to 4 meV per atom in the mixing energy.", "The cell's spins were started in the ferromagnetic order that was found for Co2FeAl, but any on V as they lie in Co2VAl. No other start was tried, so a lower state may exist, and a real alloy's spins may be disordered. The mixing energy is taken from each end member's own lowest state, which for Co2VAl is ferromagnetic.", "Of its spins, 4 of the 4 on V ended against the net moment, and none had turned over.", "The structure is the supercell's average, in Co2FeAl's symmetry, and the atoms lie up to 0.04 Å from its sites. A learned potential took the relaxation's first steps, and DFT finished it.", "The formation energy is relative to ferromagnetic fcc Co (lower in r²SCAN than its usual form), ferromagnetic bcc Fe, bcc V and fcc Al."]}, "run_times": {"this_property": ["r²SCAN single point, 7 runs: from 4 s (4 atoms, 1,024 k-points, light settings) to 24 s (8 atoms, 512 k-points, spin-polarised, light settings) on 4 vCPUs (Intel Xeon), summing to 88 s.", "r²SCAN single point (16 atoms, 256 k-points, spin-polarised, light settings): 9 s on 16 vCPUs (Intel Xeon).", "r²SCAN relaxation (4 atoms, 9×9×9 k-mesh, spin-polarised, 7 steps): 15 s on 4 vCPUs (Intel Xeon).", "r²SCAN relaxation, 3 runs (spin-polarised): from 6 s (4 atoms, 17×17×17 k-mesh, 5 steps) to 11 s (8 atoms, 392 k-points, 7 steps) on 16 vCPUs (Intel Xeon), summing to 25 s.", "r²SCAN single point, 3 runs (spin-polarised, light settings): from 7 s (4 atoms, 1,024 k-points) to 5.5 min (8 atoms, 512 k-points) on 4 vCPUs, summing to 5.9 min.", "r²SCAN single point with band energies, 2 runs (4 atoms, 17×17×17 k-mesh, spin-polarised): 11 s (bands at 5 k-points) and 19 s (bands at 145 k-points) on 4 vCPUs (Intel Xeon).", "The learned potential PET-OMat, first guess at the structure, which DFT may not use (4 atoms): 11 s on 4 vCPUs (AMD EPYC).", "r²SCAN single point, 13 runs: from 4 s (4 atoms, 1,024 k-points, light settings) to 26 s (16 atoms, 256 k-points, spin-polarised, light settings) on 4 vCPUs (AMD EPYC), summing to 2.9 min.", "r²SCAN single point, 2 runs (spin-polarised): 14 s (16 atoms, 432 k-points) and 7.8 min (64 atoms, 5×5×5 k-mesh) on 16 vCPUs (AMD EPYC).", "r²SCAN relaxation (4 atoms, 9×9×9 k-mesh, spin-polarised, 4 steps): 10 s on 4 vCPUs (AMD EPYC).", "r²SCAN relaxation, 5 runs (spin-polarised): from 9 s (4 atoms, 17×17×17 k-mesh, 2 steps) to 6.3 min (64 atoms, 4×4×4 k-mesh, 4 steps) on 16 vCPUs (AMD EPYC), summing to 7.5 min.", "r²SCAN single point with band energies, 2 runs (4 atoms, 17×17×17 k-mesh, spin-polarised): 11 s (bands at 5 k-points) and 17 s (bands at 145 k-points) on 4 vCPUs (AMD EPYC).", "The learned potential PET-OMat, relaxations of the shaken end members, with the choice of their supercell (64 atoms): 18 s on 4 vCPUs (AMD EPYC).", "icet and the learned potential PET-OMat, search for a special quasirandom structure, and its relaxation to start DFT from (64 atoms): 19 s on 4 vCPUs (AMD EPYC).", "Together these used 5.1 vCPU-hours.", "Its runs, timed or not, include those on its pure end members."]}}